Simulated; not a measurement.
{"formula": "Ca2NiCoSi4O12", "space_group": "C2", "property": "band gap", "method": {"name": "HSE06, without phonons or spin–orbit coupling", "program": "dft", "known_error": "In our tests on 44 magnetic insulators of 3d metals, HSE06 missed the measured gap, mostly an edge of absorption, by 0.7 eV on average, and was usually too wide."}, "notes": ["Whether the gap is direct is judged in the zone of the magnetic cell, which is twice as large as the crystal's primitive cell and folds its bands.", "Excitations within a partly filled d shell can absorb light far below this gap.", "The remaining notes are on the crystal's structure and ground state.", "r²SCAN+U can choose the wrong magnetic order, or give one to a crystal that really has none."], "structure": {"cell": {"a": 9.801, "b": 8.915, "c": 5.249, "beta": 105.81}, "sites": [["Ca", "2a", 0, 0, 0], ["Ca", "2b", 0, 0.4039, 0.5], ["Ni", "2a", 0, 0.6106, 0], ["Co", "2b", 0, 0.7936, 0.5], ["Si", "4c", 0.2131, 0.1092, 0.521], ["Si", "4c", 0.2124, 0.295, 0.0194], ["O", "4c", 0.1167, 0.6134, 0.3915], ["O", "4c", 0.1174, 0.7893, 0.8982], ["O", "4c", 0.1386, 0.4524, 0.9284], ["O", "4c", 0.1398, 0.952, 0.4283], ["O", "4c", 0.1482, 0.1832, 0.755], ["O", "4c", 0.1498, 0.2208, 0.2561]], "relaxed_in": "r²SCAN+U (U = 2.4 eV on Ni and 2.3 eV on Co)", "starting_structure": "a calculated one from the Materials Project"}, "values": {"band_gap_eV": 4.87, "gap_type": "indirect, but nearly direct", "least_direct_gap_eV": 4.89, "sizes_of_the_largest_moments_within_atomic_spheres_μB": {"Co": 2.64, "Ni": 1.74}}, "ground_state": {"method": "r²SCAN+U", "program": "dft", "energy_above_hull_meV_per_atom": 0, "band_gap_eV": 3.8, "magnetic_order": "antiferromagnetic"}, "run_times": {"this_property": ["HSE06 single point with band energies (40 atoms, 16 k-points, bands at 4 k-points, spin-polarised): 3.5 min on 16 vCPUs (AMD EPYC)."]}}